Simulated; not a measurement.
{"material": "amorphous Ta₅₆Ti₂₉Ba₁₅ oxide", "family": "optical oxide films and glasses", "design": {"base": "Ta", "second": "Ba", "second_percent": 15, "third": "Ti", "third_percent": 29, "fourth": null, "fourth_percent": 0}, "nominal_atomic_percent": {"Ba": 4.79, "O": 68.05, "Ta": 17.89, "Ti": 9.27}, "method": "One cell of this glass, which learned potentials quenched from the melt and DFT then relaxed. One cell's values scatter about the glass's. Springs kept the hot anions from pairing. So fast a quench leaves more disorder than a real glass has, and the composition may really crystallise or unmix. VASP then calculated the cells in r²SCAN+rVV10 at one k-point, without spin. A cell counts as relaxed if no force is over 0.15 eV/Å. A learned potential proposes how the ions follow a strain or a field, and directions in which it slides are pinned. That can leave one cell's modulus a fifth too high. The moduli are Voigt's averages, an upper bound. Neighbours are counted within 1.32 times the cation's usual distance to its three nearest anions, and their means are over the cations. The mean bond length averages each kind of bond's median. The formation energy is from the elements' crystals and molecules, whose runs had their own cutoff and k-meshes, with no correction. The electrons' responses are plain r²SCAN's. The spectrum is of independent electrons on a finer mesh, with the empty bands raised by HSE06's shift. Tauc's line is fitted where α is 30,000 to 200,000 per cm, and no gap is given where it ends well below the cells' lowest transitions. The index is at 633 nm, from ε∞ in a finite field, with that spectrum's dispersion.", "check_against_measurements": {"summary": "Against measurements on dense films and bulk glasses of oxides and oxynitrides, this method's mean error, and its root-mean-square error in a change, were: density 1% low and 5% (45 cases); Young's modulus 18% low and 21% (29 cases); index 1% high and 3% (34 cases); dielectric constant κ 3% low and 37% (76 cases); Tauc gap 13% low and 23% (31 cases, and 1 with no value). Over amorphous materials of all sorts, they were 1% high and 2% for 50 bond lengths, and 1% high and 13% for 53 coordination numbers. No formation energy or thermal conductivity was compared.", "properties": {"density": {"bar": "met", "least_change_taken_as_resolved": "12%"}, "Young's modulus": {"bar": "missed, with an error in a change of 21% (23% among films), against a bar of 11% and 64% for predicting no change", "least_change_taken_as_resolved": "26%"}, "refractive index": {"bar": "missed, with an error in a change of 4.1% among films, against a bar of 3.5% and 19% for predicting no change", "least_change_taken_as_resolved": "7%"}, "dielectric constant κ": {"bar": "missed, with an error in a change of 37% (45% among films), against a bar of 15% and 90% for predicting no change", "least_change_taken_as_resolved": "57%"}, "Tauc gap": {"bar": "missed, with an error in a change of 23%, against a bar of 9% and 39% for predicting no change", "least_change_taken_as_resolved": "26%"}, "mean bond length": {"bar": "missed, with an error in a change of 2.7% among films, against a bar of 2% and 22% for predicting no change", "least_change_taken_as_resolved": "4%"}, "mean coordination number": {"bar": "missed, with an error in a change of 13% (15% among films), against a bar of 10% and 69% for predicting no change", "least_change_taken_as_resolved": "17%"}}}, "atoms_in_the_cell": {"Ba": 5, "O": 68, "Ta": 18, "Ti": 9}, "density_g_per_cm3": 6.269, "youngs_modulus_gpa": 74.637, "mean_coordination": 5.906, "mean_bond_length_angstrom": 2.134, "formation_energy_ev_per_atom": -3.182, "bulk_modulus_gpa": 56.193, "shear_modulus_gpa": 29.187, "failures": [], "structure_from_the_learned_potential": {"cubic_cell_side_angstrom": 11.32, "positions_angstrom": {"Ba": [[5.492, 4.546, 0.482], [10.579, 2.455, 8.041], [5.119, 1.557, 7.769], [5.675, 7.919, 2.445], [1.22, 6.35, 7.157]], "O": [[3.898, 0.763, 5.306], [5.455, 0.804, 2.919], [7.854, 7.179, 7.188], [9.801, 1.225, 10.376], [10.548, 1.175, 2.282], [8.093, 1.377, 3.918], [9.774, 3.464, 1.081], [0.767, 3.127, 5.638], [0.773, 11.05, 9.708], [8.643, 6.085, 0.655], [10.777, 5.736, 5.012], [3.45, 3.282, 6.432], [2.493, 5.424, 4.743], [4.691, 9.296, 10.125], [3.231, 0.654, 9.601], [4.696, 1.991, 0.594], [9.122, 4.392, 9.748], [0.732, 10.047, 7.154], [5.554, 8.374, 6.435], [10.025, 8.164, 4.615], [3.112, 2.95, 3.934], [0.053, 10.465, 0.881], [4.447, 6.933, 0.224], [6.839, 9.935, 4.018], [9.051, 7.421, 9.499], [7.707, 1.399, 1.192], [7.552, 3.607, 2.818], [8.71, 9.842, 11.067], [10.284, 8.06, 6.973], [6.706, 5.444, 8.582], [3.841, 10.556, 7.372], [8.11, 5.016, 5.397], [8.364, 8.494, 2.162], [6.452, 0.274, 5.929], [5.071, 5.617, 6.041], [7.739, 7.353, 4.57], [10.704, 7.946, 0.797], [7.05, 9.431, 8.751], [1.879, 1.086, 7.186], [9.531, 10.54, 4.257], [6.942, 8.012, 11.31], [9.722, 5.502, 7.356], [0.871, 4.48, 2.812], [0.851, 9.482, 4.731], [8.271, 2.196, 6.282], [1.03, 4.256, 8.589], [5.918, 10.22, 1.144], [1.768, 9.926, 2.524], [0.222, 5.382, 11.065], [2.215, 1.154, 1.314], [2.52, 8.842, 8.599], [6.318, 0.357, 10.452], [8.513, 9.755, 6.379], [3.578, 3.52, 10.095], [4.507, 7.252, 8.401], [1.287, 2.699, 10.796], [4.37, 5.259, 3.033], [2.08, 8.487, 11.281], [9.763, 3.274, 3.972], [2.849, 8.159, 5.793], [4.059, 9.631, 3.914], [9.861, 10.17, 8.767], [5.832, 3.305, 4.997], [10.147, 0.328, 6.348], [2.041, 7.42, 2.703], [2.686, 4.948, 0.906], [2.507, 6.212, 9.605], [1.33, 0.862, 4.106]], "Ta": [[5.909, 6.672, 7.266], [4.064, 4.274, 4.902], [8.377, 0.369, 5.519], [5.278, 11.087, 4.39], [10.657, 9.752, 5.851], [9.207, 6.666, 5.672], [7.674, 3.351, 4.73], [1.741, 4.543, 10.241], [0.943, 0.354, 2.338], [3.001, 1.892, 10.945], [2.462, 5.512, 2.654], [6.432, 9.765, 10.6], [10.307, 10.876, 10.544], [8.966, 2.275, 2.259], [2.007, 10.775, 8.31], [2.313, 1.886, 5.461], [8.713, 8.864, 8.149], [3.489, 7.745, 10.227]], "Ti": [[2.379, 8.809, 4.106], [3.912, 8.789, 7.171], [11.289, 4.132, 4.35], [8.427, 8.956, 3.882], [6.019, 0.736, 1.015], [9.84, 4.897, 0.034], [8.752, 7.953, 0.462], [0.896, 8.715, 1.248], [8.561, 5.782, 8.687]]}}, "structure_relaxed_by_dft": {"cubic_cell_side_angstrom": 11.31, "positions_angstrom": {"Ba": [[5.447, 4.527, 0.62], [10.6, 2.44, 8.036], [5.118, 1.562, 7.779], [5.687, 7.882, 2.464], [1.237, 6.346, 7.127]], "O": [[3.893, 0.777, 5.303], [5.442, 0.82, 2.925], [7.859, 7.193, 7.175], [9.79, 1.221, 10.374], [10.528, 1.178, 2.304], [8.072, 1.385, 3.901], [9.777, 3.461, 1.077], [0.75, 3.125, 5.631], [0.776, 11.028, 9.71], [8.663, 6.076, 0.686], [10.76, 5.74, 4.999], [3.435, 3.281, 6.429], [2.455, 5.421, 4.727], [4.701, 9.29, 10.119], [3.232, 0.632, 9.597], [4.678, 1.975, 0.607], [9.153, 4.396, 9.746], [0.746, 10.031, 7.142], [5.567, 8.387, 6.416], [10.016, 8.174, 4.606], [3.073, 2.957, 3.927], [0.03, 10.45, 0.906], [4.424, 6.942, 0.268], [6.847, 9.951, 4.004], [9.032, 7.407, 9.498], [7.699, 1.39, 1.186], [7.527, 3.62, 2.799], [8.68, 9.827, 11.04], [10.272, 8.052, 6.966], [6.718, 5.421, 8.529], [3.847, 10.552, 7.357], [8.082, 5.035, 5.385], [8.362, 8.485, 2.147], [6.45, 0.279, 5.93], [5.029, 5.639, 6.02], [7.725, 7.368, 4.556], [10.691, 7.95, 0.746], [7.04, 9.422, 8.739], [1.873, 1.086, 7.193], [9.531, 10.545, 4.244], [6.926, 7.982, 11.3], [9.716, 5.498, 7.336], [0.825, 4.483, 2.789], [0.848, 9.452, 4.716], [8.268, 2.211, 6.258], [1.013, 4.268, 8.576], [5.933, 10.202, 1.155], [1.772, 9.902, 2.51], [0.257, 5.393, 11.079], [2.2, 1.149, 1.327], [2.534, 8.832, 8.59], [6.309, 0.358, 10.449], [8.522, 9.761, 6.376], [3.575, 3.504, 10.091], [4.544, 7.252, 8.403], [1.272, 2.687, 10.772], [4.357, 5.255, 3.049], [2.075, 8.501, 11.254], [9.732, 3.29, 3.962], [2.861, 8.156, 5.778], [4.065, 9.622, 3.905], [9.864, 10.16, 8.757], [5.809, 3.309, 4.984], [10.144, 0.337, 6.345], [2.017, 7.402, 2.684], [2.694, 4.891, 0.92], [2.548, 6.191, 9.592], [1.319, 0.835, 4.129]], "Ta": [[5.92, 6.673, 7.238], [4.06, 4.271, 4.907], [8.373, 0.37, 5.502], [5.272, 11.081, 4.393], [10.654, 9.756, 5.858], [9.201, 6.678, 5.659], [7.664, 3.361, 4.718], [1.755, 4.533, 10.225], [0.927, 0.337, 2.347], [2.985, 1.874, 10.946], [2.435, 5.491, 2.661], [6.45, 9.757, 10.599], [10.304, 10.861, 10.539], [8.952, 2.278, 2.256], [2.024, 10.763, 8.308], [2.296, 1.883, 5.454], [8.71, 8.848, 8.154], [3.504, 7.741, 10.221]], "Ti": [[2.38, 8.797, 4.089], [3.928, 8.783, 7.158], [11.27, 4.134, 4.341], [8.425, 8.963, 3.861], [6.007, 0.729, 1.03], [9.862, 4.903, 0.048], [8.739, 7.935, 0.445], [0.898, 8.684, 1.24], [8.564, 5.756, 8.675]]}}, "run_times": ["melt and quench on the learned potential PET-MAD-S 1.6 (with VASP's single points, to correct its pressure), 6 runs (100 to 103 atoms): 4,367 to 10,646 s each on 4 vCPUs (AMD EPYC, Intel Xeon).", "r²SCAN+rVV10 relaxation in VASP, 6 runs (100 to 103 atoms): 562 to 2,664 s each on 16 vCPUs (AMD EPYC, Intel Xeon).", "r²SCAN response to a field in VASP, 4 runs (100 to 101 atoms): 2,208 to 2,983 s each on 16 vCPUs (AMD EPYC).", "r²SCAN+rVV10 force constants in VASP, 4 runs (100 to 101 atoms): 510 to 1,164 s each on 16 vCPUs (AMD EPYC, Intel Xeon).", "r²SCAN+rVV10 elastic constants in VASP, 6 runs (100 to 103 atoms): 1,360 to 2,057 s each on 16 vCPUs (AMD EPYC, Intel Xeon).", "HSE06 levels in VASP, 4 runs (100 to 101 atoms): 368 to 752 s each on 16 vCPUs (AMD EPYC, Intel Xeon).", "r²SCAN optical spectrum in VASP, 4 runs (100 to 101 atoms): 876 to 1,280 s each on 16 vCPUs (AMD EPYC, Intel Xeon).", "r²SCAN response to a field in VASP (again, by damped steps, as the Born charges had missed their sum rule) (101 atoms): 2,784 s on 16 vCPUs (Intel Xeon)."]}